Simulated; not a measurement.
{"formula": "LiCa2NpO6", "space_group": "R3", "property": "electric field gradients and quadrupole couplings", "method": {"name": "r²SCAN", "program": "dft", "known_error": "In our tests on 74 crystals, 83 quadrupole couplings of various elements lay typically 10% from the measured ones, and within 25% four times in five, though small ones can be far off."}, "notes": ["The gradients are for atoms at rest. Vzz is the tensor's principal value of largest size. A coupling is the size of eQVzz/h, for the isotope's tabulated quadrupole moment Q (Stone, IAEA, INDC(NDS)-0833, 2021). A site's number counts its element's sites in the structure's order. The gradients are calculated with harder PAW data than usual, which can change the gradients at elements other than Np by about a tenth.", "Spin–orbit coupling is left out, which can move the gradients at and beside Np. In our tests it moved some heavy elements' by next to nothing, and Bi's in Bi₂Se₃ by over half.", "The remaining notes are on the crystal's structure and ground state.", "Where empty 5f levels set the gap, that in r²SCAN can be far narrower than a hybrid functional's, and we haven't tested it against measurement.", "With spin–orbit coupling a gap in r²SCAN is usually too narrow, so it needn't be nearer the real one than the gap without."], "structure": {"cell": {"a": 5.679, "c": 14.103}, "sites": [["Li", "3a", 0, 0, 0], ["Ca", "3a", 0, 0, 0.2245], ["Ca", "3a", 0, 0, 0.7351], ["Np", "3a", 0, 0, 0.5102], ["O", "9b", 0.0304, 0.6194, 0.2628], ["O", "9b", 0.0688, 0.337, 0.1029]], "relaxed_in": "r²SCAN", "starting_structure": "a calculated one from the Alexandria database"}, "values": {"sites": {"Li": {"Vzz_1e21_V_per_m2": 0.048, "asymmetry": 0.0, "isotope": "7Li", "quadrupole_coupling_size_MHz": 0.046, "highest_NQR_line_MHz": 0.023}, "Ca1": {"Vzz_1e21_V_per_m2": 2.97, "asymmetry": 0.0, "isotope": "43Ca", "quadrupole_coupling_size_MHz": 2.93, "highest_NQR_line_MHz": 0.628}, "Ca2": {"Vzz_1e21_V_per_m2": 3.25, "asymmetry": 0.0, "isotope": "43Ca", "quadrupole_coupling_size_MHz": 3.21, "highest_NQR_line_MHz": 0.687}, "Np": {"Vzz_1e21_V_per_m2": 13.6, "asymmetry": 0.0, "Vzz_axis": "along c"}, "O1": {"Vzz_1e21_V_per_m2": 2.76, "asymmetry": 0.61, "isotope": "17O", "quadrupole_coupling_size_MHz": 1.71, "highest_NQR_line_MHz": 0.482}, "O2": {"Vzz_1e21_V_per_m2": 2.62, "asymmetry": 0.27, "isotope": "17O", "quadrupole_coupling_size_MHz": 1.62, "highest_NQR_line_MHz": 0.48}}}, "ground_state": {"method": "r²SCAN", "program": "dft", "energy_above_hull_meV_per_atom": 81, "magnetic_order": "none"}, "run_times": {"this_property": ["r²SCAN single point with electric field gradients (10 atoms, 7×7×7 k-mesh, 800 eV cutoff): 22 s on 4 vCPUs (AMD EPYC)."]}}